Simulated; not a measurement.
{"formula": "Ba(OH)I·4H2O", "space_group": "P-1", "property": "large polarons", "method": {"name": "r²SCAN+rVV10, by Fröhlich's model and Feynman's solution of it, from the band masses, the Born charges and the vibrations at Γ, with the response to a field in r²SCAN", "program": "dft", "known_error": "In our tests on six simple semiconductors and halides, the electrons' coupling lay within 20% of the value that follows from measurements in five (listed by Devreese, arXiv:cond-mat/0004497) and was half of it in CuCl (whose measured phonon we took from memory), and holes, edges of d or f bands and compounds of Pb, Bi or Po weren't tested."}, "notes": ["Spin–orbit coupling is left out. Where an edge is made of the levels of I, other than s levels, it can change that carrier's mass severalfold, and the other values change with the mass.", "Masses are in electron masses, at the polar phonons' energy from each band edge, and α is the Fröhlich coupling. The model leaves out short-range forces, which can trap a carrier whatever its α.", "Here k is in the reciprocal vectors of the cell that is given.", "The remaining notes are on the crystal's structure and ground state.", "The gap in r²SCAN+rVV10 is typically 20 to 30% too narrow, by our tests.", "With spin–orbit coupling a gap in r²SCAN+rVV10 is usually too narrow, so it needn't be nearer the real one than the gap without."], "structure": {"cell": {"a": 6.23, "b": 8.002, "c": 8.017, "alpha": 90.59, "beta": 107.17, "gamma": 90.56}, "sites": [["Ba", "2i", 0.1742, 0.0402, 0.2804], ["O", "2i", 0.159, 0.8455, 0.571], ["O", "2i", 0.1859, 0.8377, 0.9948], ["O", "2i", 0.2118, 0.1741, 0.8356], ["O", "2i", 0.4423, 0.1636, 0.603], ["O", "2i", 0.4921, 0.1821, 0.1502], ["H", "2i", 0.1297, 0.7301, 0.5309], ["H", "2i", 0.1476, 0.2856, 0.8231], ["H", "2i", 0.1609, 0.7239, 0.0264], ["H", "2i", 0.297, 0.8395, 0.6757], ["H", "2i", 0.3156, 0.8293, 0.9426], ["H", "2i", 0.3226, 0.1723, 0.9574], ["H", "2i", 0.3596, 0.1678, 0.6916], ["H", "2i", 0.4712, 0.2998, 0.1698], ["H", "2i", 0.5035, 0.276, 0.6033], ["I", "2i", 0.1667, 0.4978, 0.2855]], "relaxed_in": "r²SCAN+rVV10", "starting_structure": "a measured one from the Crystallography Open Database"}, "values": {"electron_frohlich_coupling": 3.71, "electron_polaron_binding_meV": 133, "electron_polaron_mass_m_e": 1.0, "hole_frohlich_coupling": 11.0, "hole_polaron_binding_meV": null, "hole_polaron_mass_m_e": null, "mean_longitudinal_polar_phonon_meV": 34}, "ground_state": {"method": "r²SCAN+rVV10", "program": "dft", "energy_above_hull_meV_per_atom": 0, "magnetic_order": "none"}, "notes_on_the_results": {"notes": ["ε∞ is 2.69 and ε₀ is 7.72, and 1/ε∞ − 1/ε₀, as a mean over directions, is 0.238. The longitudinal polar modes that screen most lie between 7 and 128 meV. One mean stands for them only roughly.", "Electrons, at Γ: the conductivity mass is 0.43, and α uses ⟨√m⟩² = 0.43. Summed over the polar modes, α is 3.71, and with a mean phonon of 34 meV the length √(ħ/2mω) is 16.0 Å. The polaron is bound by 133 meV, and its mass is 1.0.", "Holes, at a point near k = (−0.24, 0.07, 0.15): the conductivity mass is 2.5, and α uses ⟨√m⟩² = 4.0. Summed over the polar modes, α is 10.99, and with a mean phonon of 33 meV the length √(ħ/2mω) is 5.4 Å. The polaron is bound by 514 meV, and its mass is 1100. With the band's anisotropy, the coupling adds to the polaron's mass, to first order, as α = 17.80 would in a round band. By direction and band, the masses run from about 0.91 to 37 or more, so one mass stands for them only roughly. The polaron's binding and mass count as no value, since so strongly coupled a carrier may well trap itself and hop, which a large polaron's model doesn't describe. Many carriers would lie further from the edge than the band was followed, so the conductivity mass and the polaron's mass are rough.", "Each band within 0.12 eV of an edge is calculated out to 0.4 Å⁻¹ from it, and interpolated smoothly between the calculated directions. The conductivity mass is from the carriers' mean squared speed in those bands, by Boltzmann's weights. Their kT is set to two fifths of the phonons' energy, so that a parabolic band's current would be carried at that energy.", "For the coupling and the range of masses, a band is taken as a parabola in each direction, which understates α and the polaron's mass where it flattens further out. Where it doesn't reach the phonons' energy, the parabola is fitted where it comes nearest to that, and is rough. In the coupling, a split-off band counts by its Boltzmann factor at 300 K, or is left out if it's over 0.04 eV away and flat in some direction. A polaron's mass is the conductivity mass times the factor that Feynman's whole solution gives for the ellipsoid that best fits its band."]}, "run_times": {"this_property": ["r²SCAN+rVV10 finite-difference Γ-point phonons with their ground state (32 atoms, 24 k-points): 4.9 min on 16 vCPUs (AMD EPYC).", "r²SCAN DFPT permittivity and Born charges with their ground state (32 atoms, 24 k-points, further k-points of its own for the field's response): 29 s on 16 vCPUs (AMD EPYC).", "r²SCAN+rVV10 single point with band energies, 4 runs (32 atoms, 24 k-points): from 5 s (bands at 1 k-point) to 33 s (bands at 393 k-points) on 16 vCPUs (Intel Xeon), summing to 71 s.", "Together these used 1.8 vCPU-hours."]}}